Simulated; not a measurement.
{"formula": "Ca2Zn2Sn3", "space_group": "Cmcm", "property": "electric field gradients and quadrupole couplings", "method": {"name": "r²SCAN", "program": "dft", "known_error": "In our tests on 74 crystals, 83 quadrupole couplings of various elements lay typically 10% from the measured ones, and within 25% four times in five, though small ones can be far off."}, "notes": ["The gradients are for atoms at rest. Vzz is the tensor's principal value of largest size. A coupling is the size of eQVzz/h, for the isotope's tabulated quadrupole moment Q (Stone, IAEA, INDC(NDS)-0833, 2021). A site's number counts its element's sites in the structure's order.", "Spin–orbit coupling is left out, which can move the gradients at and beside Sn. In our tests it moved some heavy elements' by next to nothing, and Bi's in Bi₂Se₃ by over half.", "The remaining notes are on the crystal's structure and ground state.", "r²SCAN puts grey tin, the reference for Sn, about 0.1 eV per atom too far below white tin, the metal (against the real difference in Mehl et al., arXiv:2010.07168). So a metal's formation energy can be about 0.1 eV too high for each Sn atom, as our fit to measured intermetallics also finds, with a wide scatter. That changes its energy above the hull only where elemental Sn is a competing phase."], "caution": "Some of these results are doubtful; see the notes after them.", "values": {"sites": {"Ca1": {"Vzz_1e21_V_per_m2": -1.57, "asymmetry": 1.0, "isotope": "43Ca", "quadrupole_coupling_size_MHz": 1.55, "highest_NQR_line_MHz": 0.296}, "Ca2": {"Vzz_1e21_V_per_m2": 0.73, "asymmetry": 0.53, "isotope": "43Ca", "quadrupole_coupling_size_MHz": 0.724, "highest_NQR_line_MHz": 0.151}, "Zn": {"Vzz_1e21_V_per_m2": -2.61, "asymmetry": 0.35, "Vzz_axis": "at 17° to its shortest bond (to Zn)", "isotope": "67Zn", "quadrupole_coupling_size_MHz": 7.7, "highest_NQR_line_MHz": 2.26}, "Sn1": {"Vzz_1e21_V_per_m2": 5.07, "asymmetry": 0.82}, "Sn2": {"Vzz_1e21_V_per_m2": -16.0, "asymmetry": 0.35}}}, "structure": {"cell": {"a": 4.82, "b": 20.297, "c": 7.121}, "sites": [["Ca", "4c", 0, 0.0427, 0.25], ["Ca", "4c", 0, 0.8435, 0.25], ["Zn", "8f", 0, 0.3043, 0.5632], ["Sn", "4c", 0, 0.2223, 0.25], ["Sn", "8f", 0, 0.4313, 0.0513]], "relaxed_in": "r²SCAN", "starting_structure": "a guess, made by putting other elements into a known structure and scaling its cell"}, "ground_state": {"method": "r²SCAN", "program": "dft", "energy_above_hull_meV_per_atom": 81, "magnetic_order": "none"}, "notes_on_the_results": {"notes": ["At Ca1, Ca2, Sn1 and Sn2, a coarser mesh of k-points may change the gradient by up to a quarter, or by 0.04 × 10²¹ V/m² where it is small.", "Where the asymmetry is near 1, Vzz's sign and axis say little."]}, "run_times": {"this_property": ["r²SCAN single point with electric field gradients, 2 runs (14 atoms): 14 s (288 k-points) and 22 s (560 k-points) on 16 vCPUs (AMD EPYC)."]}}